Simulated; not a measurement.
{"material": "amorphous Hf₆₀Ba₃₅Sc₅ oxide", "nominal_atomic_percent": {"Ba": 13.33, "Hf": 22.86, "O": 61.9, "Sc": 1.9}, "how_its_cells_were_made": "The learned potential PET-MAD-S 1.6 cooled 6 melts of about 101 atoms (starting temperature 4500 K) at 99 K/ps, with its pressure corrected to DFT's, to 45% of their starting temperature, and then to 300 K in a few ps. VASP, in r²SCAN+rVV10 without spin, then relaxed each glass's atoms and volume at 0 K. Springs kept the hot anions from pairing. So fast a quench leaves more disorder than a real glass has, and the composition may really crystallise or unmix.", "cell": "Number 4 of 6. One cell's values scatter about the glass's.", "atoms_in_the_cell": {"Ba": 14, "Hf": 23, "O": 63, "Sc": 2}, "structure": {"method": "A learned potential's quench, last relaxed in r²SCAN+rVV10 by our DFT code.", "cubic_cell_side_angstrom": 11.74, "positions_angstrom": {"Ba": [[2.6, 5.44, 0.7], [5.4, 2.55, 0.98], [2.69, 6.87, 6.16], [3.03, 11.74, 9.16], [8.31, 3.72, 4.18], [2.77, 11.73, 5.24], [10.93, 0.74, 2.95], [11.59, 8.38, 2.42], [8.04, 4.06, 8.76], [4.04, 3.6, 9.44], [1.3, 8.08, 9.96], [7.87, 10.6, 1.69], [10.3, 6.39, 7.03], [11.28, 1.35, 8.45]], "Hf": [[4.93, 5.77, 3.12], [9.26, 9.59, 5.12], [0.37, 3.47, 5.15], [1.22, 1.94, 11.64], [8.77, 0.8, 6.06], [6.76, 7.69, 8.94], [11.46, 5.07, 10.47], [11.03, 10.82, 11.3], [10.99, 4.7, 2.01], [9.56, 2.63, 0.06], [8.96, 6.77, 11.27], [6.64, 6.83, 5.74], [2.3, 10.77, 0.78], [4.01, 3.58, 5.61], [5.05, 9.79, 11.53], [8.96, 10.03, 8.66], [11.69, 9.75, 7.09], [4.26, 8.71, 3.08], [2.48, 2.66, 2.87], [7.98, 7.02, 2.77], [7.62, 0.72, 10.24], [6.07, 1.09, 7.4], [5.83, 9.81, 6.41]], "O": [[10.79, 4.68, 4.02], [7.35, 6.1, 10.3], [11.29, 9.52, 5.03], [4.54, 7.04, 1.49], [10.29, 10.39, 1.35], [8.49, 8.34, 9.83], [5.47, 7.99, 10.48], [7.49, 6.32, 7.52], [3.25, 4.58, 7.24], [6.71, 5.39, 2.15], [10.13, 2.18, 5.47], [6.1, 1.84, 9.36], [1.73, 2.37, 9.74], [1.59, 5.36, 9.79], [7.99, 0.25, 8.24], [2.33, 4.01, 4.68], [3.98, 2.02, 4.18], [6.87, 11.55, 5.93], [4.47, 2.18, 6.99], [1.35, 11.1, 7.3], [5.38, 5.12, 5.14], [7.41, 8.76, 5.58], [8.94, 11.44, 4.35], [9.67, 8.82, 7.09], [7.02, 9.52, 8.15], [10.99, 4.21, 8.72], [9.59, 6.27, 1.83], [9.99, 11.22, 6.92], [0.8, 8.04, 7.42], [4.79, 11.19, 7.45], [7.44, 2.36, 6.52], [10.89, 1.08, 0.16], [4.49, 9.65, 4.86], [0.68, 9.47, 0.27], [0.15, 6.05, 0.66], [0.59, 5.14, 6.37], [2.85, 2.79, 0.67], [1.07, 3.98, 2.38], [9.12, 2.14, 9.9], [11.1, 10.01, 9.2], [5.05, 4.76, 11.38], [10.6, 6.82, 10.08], [9.13, 11.05, 10.49], [1.09, 1.8, 4.14], [4.04, 4.12, 2.59], [6.48, 10.93, 10.89], [2.61, 9.69, 2.48], [0.97, 2.58, 6.86], [8.25, 6.17, 4.7], [1.18, 11.73, 10.93], [7.63, 7.71, 0.84], [9.02, 8.68, 3.36], [9.4, 4.68, 11.28], [5.47, 9.6, 1.71], [3.15, 9.58, 10.93], [3.38, 7.0, 3.75], [5.34, 7.82, 7.08], [6.07, 7.48, 3.75], [4.06, 11.62, 0.29], [9.71, 3.09, 2.05], [1.66, 0.79, 1.72], [7.83, 1.55, 0.4], [11.59, 3.47, 0.04]], "Sc": [[5.94, 6.41, 0.16], [1.26, 4.2, 7.95]]}}, "density": {"method": "The volume that VASP's r²SCAN+rVV10 gave after the learned potential's quench.", "known_error": "It was 4% from the measured density (root mean square) in 45 oxide glasses and dense films.", "g_per_cm3": 7.31}, "thermal_conductivity": {"method": "Calculated by the harmonic theory of Allen and Feldman, in r²SCAN+rVV10 without spin, by our plane-wave PAW DFT code. That relaxed the cell's atoms again at its volume, to 0.003 eV/Å, and found its force constants by perturbation theory, at 500 eV and Γ. They were interpolated to 4×4×4 wavevectors, with the long-ranged forces of the Born charges. A mode's diffusivity sums its couplings to the others by the heat flux, and we gave that sum's delta function a Gaussian's standard deviation of 0.94 meV, which is four spacings of the lower half of the modes. The modes have Bose–Einstein statistics, and the structure is frozen at every temperature. Anharmonicity, the long free paths of sound waves, any electrons' heat and a film's interfaces are left out.", "known_error": "It usually reads low, and it failed its check on films. For about 55 bulk oxide glasses at room temperature, it gave a median 0.8 of the measured value, and 0.65 to 1.1 for eight in ten. About a quarter of those were measured as diffusivities, which we multiplied by our own heat capacities. For 19 oxide and nitride films the median was 0.8 too, but that range was 0.5 to 1.6, and it predicted the changes between one laboratory's films no better than assuming none. In–Zn and In–Ga–Zn oxides read 0.45 to 0.75, and no oxide of Hf or Zr could be checked. Other temperatures are nearly unchecked, and the cold values can be much lower still, as Si₃N₄'s was at 100 K.", "cautions": ["Some of these results are doubtful; see the notes after them."], "at_300_k_w_per_m_k": 0.585, "along_x_y_and_z_at_300_k_w_per_m_k": [0.573, 0.563, 0.619], "by_temperature_w_per_m_k": {"100 K": 0.313, "150 K": 0.414, "200 K": 0.491, "250 K": 0.546, "300 K": 0.585, "400 K": 0.632, "500 K": 0.657, "600 K": 0.673}, "notes_on_the_results": {"cautions": ["In this cell, some interpolated modes away from Γ are imaginary, and are left out."]}}, "dielectric_response": {"method": "Perturbation theory in r²SCAN+rVV10 by our DFT code, on a shifted 2×2×2 mesh, with the ions' part from the harmonic modes at Γ. One soft mode can dominate that part in a cell.", "known_error": "These weren't themselves checked against measurements. In 356 oxide cells both constants were a median 2% above those of a method in VASP, whose static constant erred by about 25% against measured oxides. That one was 1.6 to 1.8 times too high for five of nine films with much La or Zr, and only 0.4 to 0.6 of the four highest measured constants, those of Nb₂O₅, SrTa₂O₆, LaLuO₃ and a bismuth borate.", "electronic_dielectric_constant": 3.78, "static_dielectric_constant": 19.4, "mean_born_charges_e": {"Ba": 2.76, "Hf": 4.61, "O": -2.41, "Sc": 3.47}}, "run_times": ["r²SCAN+rVV10 relaxation, perturbation theory with a field and Allen–Feldman sums in our DFT code (102 atoms): 947 s on 16 vCPUs (AMD EPYC)."]}